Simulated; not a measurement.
{"property": "adsorption energy", "adsorbate": "ZrCl4", "adsorbate_name": "zirconium tetrachloride", "adsorbate_formula": "Cl4Zr", "surface": "a free monolayer of MoSe₂", "series": ["Adsorption of the compounds MCl4 on a free monolayer of MoSe₂, changing the central atom M", "Adsorption of ZrCl4 on layered materials, changing the material"], "definition": "The energy of the slab with one adsorbate, less those of the relaxed clean slab and the free adsorbate, so that a negative one means binding. It has no zero-point, thermal or spin–orbit term.", "method": "Plane-wave PAW DFT, with a dipole correction and Gaussian smearing of 0.01 eV, extrapolated to none. r²SCAN+rVV10 relaxed the slabs at a cutoff of 570 eV with a shifted 2×2 mesh. rev-vdW-DF2, RPBE-D3, HSE06-D3 and ωB97M-V are self-consistent single points on those structures, at 510 eV (570 for ωB97M-V). D3 is the dftd3 library's, with zero damping for RPBE and Becke–Johnson damping for HSE06. The free adsorbate is in a box, at Γ. The DFT code's cutoffs are the middle of a smooth edge, and its single points have its search for lower electronic states. The slab's runs have no spin, and that with the adsorbate was tested for a magnetic state.", "slab": "The sheet has the bulk crystal's lattice, and one atom is held so that it can't drift. Its cell has 32 Se and 16 Mo, and one adsorbate on one side, which is 0.66 per nm².", "search": "The learned potential PET-MAD with D3 and another learned potential proposed poses from 208 starts and 48 further moves. DFT took a few steps in 10 trials, and went on to relax 4. The search was for the whole molecule, and didn't look for its reactions, whose products may lie much lower. Starts were put in contact, so a barrier may lie between the gas and a structure here.", "known_errors": "Against 9 measured energies of hydrocarbons, N₂ and CO on graphite or graphene, r²SCAN+rVV10 passed our check. It missed them by 0.01 eV on average (3% of their mean), and changes between like cases by 0.02 eV (7%). The other methods' errors in the energies were 6% in rev-vdW-DF2 and 6% in RPBE-D3. None of those adsorbates had Cl or Zr, so this case counts as unchecked. In 76 adsorptions of molecules on silicon and, less often, its oxide and nitride, mostly weak ones, the mean differences from our values corrected to CCSD(T) were 8% (0.05 eV) for r²SCAN+rVV10, 10% for rev-vdW-DF2, 12% for ωB97M-V, 15% for RPBE-D3 and 17% for HSE06-D3. In 70 random cases, two searches that were at least as thorough as this one differed by over 0.05 eV in five (by up to 1.2 eV, or about 50%), and in a sixth only one of them found a minimum with the molecule whole. So a lower structure is missed in a few per cent or more. In 25 cases, 1.3 to 2 times the area moved the energy by 0.02 eV on average (1%), and 0.19 at most. In 27 cases on nine crystalline faces, a slab half as thick again moved it by 0.01 eV on average (1%) and 0.08 at most, but on rutile TiO₂(110) the thickness moved it by up to 0.3 eV (12%).", "adsorption_energy_eV": {"r²SCAN+rVV10": -0.46, "rev-vdW-DF2": -0.42, "RPBE-D3": -0.52, "HSE06-D3": -0.82, "ωB97M-V": -0.57}, "agreement": "The 5 functionals agree on the sign. They span 0.40 eV, or 87% of r²SCAN+rVV10's value.", "in_r²SCAN+rVV10": {"geometry": {"about": "A bond here is a distance within 0.4 Å of the sum of two covalent radii, or 0.3 Å with H.", "binding": "No atom of it is within bonding distance of the surface, and it has no ordinary hydrogen bond.", "pair_that_comes_nearest_to_a_bond_ang": {"adsorbate Zr to surface Se": 3.87}, "height_of_its_lowest_Cl_over_the_outermost_Se_ang": 3.22, "its_most_changed_bonds_free_and_adsorbed_ang": {"Zr–Cl": [[2.323, 2.329], [2.323, 2.329], [2.324, 2.329], [2.323, 2.319]]}, "largest_move_in_the_slab_but_for_H_ang": {"Se": 0.02}, "shortest_distance_to_its_periodic_images_ang": 9.35}, "parts_of_the_energy_eV": {"straining_the_slab": 0.0, "straining_the_adsorbate": 0.02, "joining_the_two_in_those_shapes": -0.48}, "rVV10's_term_within_the_whole_eV": -0.35, "bader_charges_e": {"net_on_the_adsorbate's_atoms": -0.02}, "dipole_of_the_free_adsorbate_debye": 0.01, "shift_of_the_vacuum_level_on_adsorption_eV": 0.08, "vibrations": {"about": "Harmonic and unscaled. The slab is fixed. Modes against the surface are rough, and those under 100 cm⁻¹ aren't listed.", "free_per_cm": [425, 423, 422, 373, 105, 104, 104], "adsorbed_per_cm": [419, 416, 416, 370, 113, 113, 102], "change_of_zero_point_energy_on_adsorption_eV": 0.01}, "structure": {"about": "In Å, from the slab's nearest atom, with z along the outward normal.", "cell_ang": [[13.222, 0.0, 0.0], [-6.611, 11.45, 0.0], [0.0, 0.0, 24.0]], "adsorbate": ["Zr 1.65 -2.87 3.89", "Cl 3.59 -1.75 3.22", "Cl 1.65 -2.86 6.20", "Cl -0.28 -1.75 3.23", "Cl 1.65 -5.10 3.23"], "nearest_atoms_of_the_slab": ["Se 0.00 0.00 0.00", "Se 3.31 0.00 0.00", "Se -0.01 -5.74 0.00", "Se 4.97 -2.88 0.00", "Se -1.66 -2.88 0.00", "Se 3.31 -5.74 0.00", "Se 1.65 -2.87 0.01", "Se -3.31 -0.01 0.00", "Se 6.61 -0.01 0.00", "Se 1.65 -8.60 0.00"]}}, "orbital_levels_from_the_vacuum_eV": {"about": "A thin slab's edges differ from a thick crystal's, and may be those of either face. An empty level within 1.2 eV of the vacuum is left out.", "r²SCAN+rVV10": {"clean_slab_over_the_whole_zone": {"highest_filled": -5.58, "lowest_empty": -4.02}, "free_adsorbate": {"highest_filled": -8.67, "lowest_empty": -3.37}, "with_the_adsorbate_on_the_mesh": {"highest_filled": -5.71, "lowest_empty": -4.05, "shares_of_those_on_the_adsorbate": [0.0, 0.0]}}, "HSE06": {"clean_slab_over_the_whole_zone": {"highest_filled": -5.73, "lowest_empty": -3.82}, "free_adsorbate": {"highest_filled": -9.3, "lowest_empty": -3.11}, "with_the_adsorbate_on_the_mesh": {"highest_filled": -5.87, "lowest_empty": -3.87, "shares_of_those_on_the_adsorbate": [0.0, 0.0]}}}, "runs_below": "They are those on the slab with its adsorbate, and any that ran out of memory. The references' had like inputs, and are left out with their warnings. The first steps were stopped after six on purpose, which the DFT code can call a failure.", "run_times": ["relaxations with a learned potential, and not DFT (53 atoms): 8 s on one shared H100.", "search for poses with the learned potential PET-MAD-S 1.6.0 and D3 (53 atoms): 303 s on 16 vCPUs (Intel Xeon).", "r²SCAN+rVV10 first steps from several poses in the DFT code, 3 runs (53 atoms): 558 to 2,684 s each on 8 vCPUs (AMD EPYC, Intel Xeon).", "r²SCAN+rVV10 relaxation, 3 runs (53 atoms): 128 to 537 s each on 8 vCPUs (Intel Xeon).", "r²SCAN+rVV10 forces at displaced structures, for vibrations, in the DFT code (53 atoms): 1,838 s on 8 vCPUs (AMD EPYC).", "r²SCAN+rVV10 single point, 2 runs (53 atoms): 390 to 1,158 s each on 16 vCPUs (AMD EPYC, Intel Xeon).", "rev-vdW-DF2 and RPBE single points (53 atoms): 88 s on 8 vCPUs (Intel Xeon).", "run in the DFT code that needed more memory, 2 runs: 503 to 1,495 s each on 8 vCPUs (Intel Xeon).", "HSE06 single point (53 atoms): 1,143 s on 16 vCPUs (Intel Xeon).", "ωB97M-V single point (53 atoms): 6,172 s on 16 vCPUs (Intel Xeon)."]}